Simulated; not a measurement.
{"series": "A metal's adatom takes a ligand from the terrace and desorbs (the metal and its face: Ru on Ru(10-10); the element that it takes: Cl; the atoms of that element that it already has: 2; its other ligands, which are O atoms: 1)", "what_changes": "the atoms of that element on the cell's terrace", "about": "These values are gathered from the members' own records, and the series may have further members that aren't given here. A pair of members is compared in the methods that have both. The methods disagree on it if two put it in opposite orders, each by more than any stated margin, and it's otherwise too close to tell if one is within that margin. Signs are counted likewise. A percentage is null where the mean size is within the margin. Agreement between methods doesn't show that they're right.", "quantities": [{"quantity": "the barrier to the ligand's uptake, from the lowest earlier minimum, in eV", "methods_and_checks": [{"for": ["1"], "about": "Plane-wave PAW DFT on slabs in the DFT code, with no zero-point terms. A learned potential proposed the structures, r²SCAN+rVV10 converged them, and any other method is a single point on those. This sort of step hasn't been checked against measurements. In a related check of 14 measured bonds of H, O, Cl and I atoms to metals, r²SCAN+rVV10 overbound by a mean 12% (28% in the four with a halogen), where RPBE erred by 5%. The methods' agreement is therefore also counted without them. Each member's path starts from just one arrangement. So a difference of several tenths of an eV, or as much as a barrier itself, may only reflect the side from which the ligand comes, or a missed path."}, {"for": ["4", "6"], "about": "Plane-wave PAW DFT on slabs in the DFT code, with no zero-point terms. A learned potential proposed the structures, r²SCAN+rVV10 converged them, and any other method is a single point on those. This sort of step hasn't been checked against measurements. In a related check of 14 measured bonds of H, O, Cl and I atoms to metals, r²SCAN+rVV10 overbound by a mean 12% (28% in the four with a halogen), where RPBE erred by 5%. RPBE has no dispersion term, so can put a state that dispersion binds, as it does a large adsorbed molecule, far too high. The methods' agreement is therefore also counted without it. Each member's path starts from just one arrangement. So a difference of several tenths of an eV, or as much as a barrier itself, may only reflect the side from which the ligand comes, or a missed path."}], "members": [{"member": "1", "note": "Its own record lists a doubt.", "r²SCAN+rVV10": 0.51, "rev-vdW-DF2": 0.52}, {"member": "4", "note": "Its own record lists a doubt. Its saddle is very loose, or another motion's. At the barrier's saddle another adsorbed Cl moves most.", "r²SCAN+rVV10": 0.23, "rev-vdW-DF2": 0.21, "RPBE": 0.21}, {"member": "6", "note": "Its own record lists a doubt. Its path ends 0.55 eV above the lowest adsorbed product found.", "r²SCAN+rVV10": 0.73, "rev-vdW-DF2": 0.71, "RPBE": 0.62}]}, {"quantity": "the reaction energy of the ligand's uptake, to the lowest adsorbed product found, in eV", "methods_and_checks": [{"for": ["1"], "about": "Plane-wave PAW DFT on slabs in the DFT code, with no zero-point terms. A learned potential proposed the structures, r²SCAN+rVV10 converged them, and any other method is a single point on those. This sort of step hasn't been checked against measurements. In a related check of 14 measured bonds of H, O, Cl and I atoms to metals, r²SCAN+rVV10 overbound by a mean 12% (28% in the four with a halogen), where RPBE erred by 5%. The methods' agreement is therefore also counted without them."}, {"for": ["4", "6"], "about": "Plane-wave PAW DFT on slabs in the DFT code, with no zero-point terms. A learned potential proposed the structures, r²SCAN+rVV10 converged them, and any other method is a single point on those. This sort of step hasn't been checked against measurements. In a related check of 14 measured bonds of H, O, Cl and I atoms to metals, r²SCAN+rVV10 overbound by a mean 12% (28% in the four with a halogen), where RPBE erred by 5%. RPBE has no dispersion term, so can put a state that dispersion binds, as it does a large adsorbed molecule, far too high. The methods' agreement is therefore also counted without it."}], "members": [{"member": "1", "note": "Its own record lists a doubt.", "r²SCAN+rVV10": 0.41, "rev-vdW-DF2": 0.43}, {"member": "4", "note": "Its own record lists a doubt.", "rev-vdW-DF2": 0.13}, {"member": "6", "note": "Its own record lists a doubt.", "r²SCAN+rVV10": 0.17, "rev-vdW-DF2": 0.13, "RPBE": 0.28}]}, {"quantity": "the desorption energy of the lowest adsorbed product found, in eV", "methods_and_checks": [{"for": ["1"], "about": "Plane-wave PAW DFT on slabs in the DFT code, with no zero-point terms. A learned potential proposed the structures, r²SCAN+rVV10 converged them, and any other method is a single point on those. This sort of step hasn't been checked against measurements. In a related check of 14 measured bonds of H, O, Cl and I atoms to metals, r²SCAN+rVV10 overbound by a mean 12% (28% in the four with a halogen), where RPBE erred by 5%. The methods' agreement is therefore also counted without them."}, {"for": ["4", "6"], "about": "Plane-wave PAW DFT on slabs in the DFT code, with no zero-point terms. A learned potential proposed the structures, r²SCAN+rVV10 converged them, and any other method is a single point on those. This sort of step hasn't been checked against measurements. In a related check of 14 measured bonds of H, O, Cl and I atoms to metals, r²SCAN+rVV10 overbound by a mean 12% (28% in the four with a halogen), where RPBE erred by 5%. RPBE has no dispersion term, so can put a state that dispersion binds, as it does a large adsorbed molecule, far too high. The methods' agreement is therefore also counted without it."}], "members": [{"member": "1", "note": "Its own record lists a doubt.", "r²SCAN+rVV10": 7.85, "rev-vdW-DF2": 7.42, "RPBE": 5.23}, {"member": "4", "note": "Its own record lists a doubt.", "r²SCAN+rVV10": 6.93, "rev-vdW-DF2": 6.34, "RPBE": 3.54}, {"member": "6", "note": "Its own record lists a doubt.", "r²SCAN+rVV10": 5.87, "rev-vdW-DF2": 5.37, "RPBE": 2.44}], "agreement": {"margin": 0.03, "all methods but RPBE": {"on_each_member's_sign": {"agree": 3, "disagree": 0}, "on_each_pair's_order": {"agree": 3, "disagree": 0}}, "all methods": {"on_each_member's_sign": {"agree": 3, "disagree": 0}, "on_each_pair's_order": {"agree": 3, "disagree": 0}}, "rev-vdW-DF2 against r²SCAN+rVV10": {"on_each_member's_sign": {"agree": 3, "disagree": 0}, "on_each_pair's_order": {"agree": 3, "disagree": 0}, "mean_difference": -0.507, "mean_absolute_difference_as_percent_of_the_mean_size": 7.4, "mean_absolute_difference_in_changes_between_members_as_percent_of_their_mean_size": 8.1}, "RPBE against r²SCAN+rVV10": {"on_each_member's_sign": {"agree": 3, "disagree": 0}, "on_each_pair's_order": {"agree": 3, "disagree": 0}, "mean_difference": -3.15, "mean_absolute_difference_as_percent_of_the_mean_size": 45.7, "mean_absolute_difference_in_changes_between_members_as_percent_of_their_mean_size": 40.9}}}, {"quantity": "the reaction energy, to the product in the gas, in eV", "methods_and_checks": [{"for": ["1"], "about": "Plane-wave PAW DFT on slabs in the DFT code, with no zero-point terms. A learned potential proposed the structures, r²SCAN+rVV10 converged them, and any other method is a single point on those. This sort of step hasn't been checked against measurements. In a related check of 14 measured bonds of H, O, Cl and I atoms to metals, r²SCAN+rVV10 overbound by a mean 12% (28% in the four with a halogen), where RPBE erred by 5%. The methods' agreement is therefore also counted without them."}, {"for": ["4", "6"], "about": "Plane-wave PAW DFT on slabs in the DFT code, with no zero-point terms. A learned potential proposed the structures, r²SCAN+rVV10 converged them, and any other method is a single point on those. This sort of step hasn't been checked against measurements. In a related check of 14 measured bonds of H, O, Cl and I atoms to metals, r²SCAN+rVV10 overbound by a mean 12% (28% in the four with a halogen), where RPBE erred by 5%. RPBE has no dispersion term, so can put a state that dispersion binds, as it does a large adsorbed molecule, far too high. The methods' agreement is therefore also counted without it."}], "members": [{"member": "1", "note": "Its own record lists a doubt.", "r²SCAN+rVV10": 8.27, "rev-vdW-DF2": 7.85, "RPBE": 5.79}, {"member": "4", "note": "Its own record lists a doubt.", "r²SCAN+rVV10": 7.08, "rev-vdW-DF2": 6.47, "RPBE": 3.69}, {"member": "6", "note": "Its own record lists a doubt.", "r²SCAN+rVV10": 6.04, "rev-vdW-DF2": 5.51, "RPBE": 2.72}], "agreement": {"margin": 0.03, "all methods but RPBE": {"on_each_member's_sign": {"agree": 3, "disagree": 0}, "on_each_pair's_order": {"agree": 3, "disagree": 0}}, "all methods": {"on_each_member's_sign": {"agree": 3, "disagree": 0}, "on_each_pair's_order": {"agree": 3, "disagree": 0}}, "rev-vdW-DF2 against r²SCAN+rVV10": {"on_each_member's_sign": {"agree": 3, "disagree": 0}, "on_each_pair's_order": {"agree": 3, "disagree": 0}, "mean_difference": -0.52, "mean_absolute_difference_as_percent_of_the_mean_size": 7.3, "mean_absolute_difference_in_changes_between_members_as_percent_of_their_mean_size": 8.5}, "RPBE against r²SCAN+rVV10": {"on_each_member's_sign": {"agree": 3, "disagree": 0}, "on_each_pair's_order": {"agree": 3, "disagree": 0}, "mean_difference": -3.06, "mean_absolute_difference_as_percent_of_the_mean_size": 43.0, "mean_absolute_difference_in_changes_between_members_as_percent_of_their_mean_size": 40.8}}}]}